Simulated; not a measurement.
{"formula": "EuAg5In", "space_group": "Pnma", "property": "Bader charges", "method": {"name": "r²SCAN, with Bader's analysis of the density", "program": "our DFT code", "known_error": "In our tests on over 100 crystals, our DFT code's and VASP's mean charges of an element differed by 0.01 e in the median, and by about 0.3 e at most, in perchlorates, where our DFT code's match a calculation with all the electrons."}, "notes": ["Sites are numbered by element in the order of the structure's list, and are given only where an element's atoms differ by 0.05 e or more.", "A Bader charge is not an oxidation state: in a salt it's usually smaller, and in an alloy it also counts how the atoms share the space.", "Our own script averages the atoms' charges, and gives any maximum of the density on a bond between two like atoms of a non-metal or metalloid to those atoms.", "Electrons between the atoms, as in an electride, count as an atom's unless the density has a maximum there.", "The remaining notes are on the crystal's structure and ground state.", "r²SCAN puts Eu's filled 4f levels too high, which narrows the gap of a compound of divalent Eu or closes it, and its volume can be 5% too small.", "r²SCAN can choose the wrong magnetic order in a metal."], "caution": "The crystal's structure or ground state is in some doubt; see the notes after the results.", "values": {"mean_charges_e": {"Eu": 1.36, "Ag": -0.3, "In": 0.14}, "charges_of_unlike_sites_e": {"Ag1": -0.32, "Ag2": -0.25, "Ag3": -0.4, "Ag4": -0.26}, "mean_basin_volumes_Å3": {"Eu": 20.9, "Ag": 20.5, "In": 22.9}}, "structure": {"cell": {"a": 9.091, "b": 5.659, "c": 11.372}, "sites": [["Eu", "4c", 0.241, 0.25, 0.0593], ["Ag", "4c", 0.0966, 0.25, 0.5194], ["Ag", "4c", 0.1815, 0.25, 0.7596], ["Ag", "4c", 0.4304, 0.25, 0.5887], ["Ag", "8d", 0.0657, 0.0062, 0.307], ["In", "4c", 0.3537, 0.25, 0.3536]], "relaxed_in": "r²SCAN", "starting_structure": "a measured one from the Crystallography Open Database"}, "ground_state": {"method": "r²SCAN", "program": "our DFT code", "energy_above_hull_meV_per_atom": 0, "magnetic_order": "antiferromagnetic", "kind_of_order_is_decided_in_this_method": false}, "notes_on_the_results": {"notes": ["The remaining notes are on the crystal's structure and ground state.", "The magnetic order is undecided, since the lowest states are too close to rank with confidence."]}, "run_times": {"this_property": ["Our DFT code, r²SCAN single point with Bader charges (28 atoms, 144 k-points, spin-polarised): 14 min on 16 vCPUs (Intel Xeon)."]}}